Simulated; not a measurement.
{"formula": "Sc2O3", "space_group": "Pnma", "property": "band gap", "method": {"name": "HSE06, without phonons or spin–orbit coupling, but for the values that name the coupling", "program": "dft", "known_error": "In our tests on 150 semiconductors to which it gave 1 to 4 eV, HSE06 missed the measured gap by 0.3 eV on average, and was up to about 1 eV too narrow in ionic ones."}, "caution": "The crystal's structure or ground state is in some doubt; see the notes after the results.", "values": {"band_gap_eV": 3.97, "gap_type": "direct", "valence_top_at": "Γ", "conduction_bottom_at": "Γ", "least_direct_gap_eV": 3.97, "band_gap_with_spin_orbit_eV": 3.96}, "measured": ["Measured on Sc2O3 (Ia-3): band gap 5.7 eV.", "Measured on Sc2O3 (cubic, Ia-3): band gap 6.0 eV.", "Measured on Sc2O3 (Ia-3): band gap 6.3 eV.", "Measured on Sc2O3 (Ia-3): band gap 6.0 eV (approximate)."], "structure": {"cell": {"a": 5.614, "b": 3.049, "c": 12.066}, "sites": [["Sc", "4c", 0.178, 0.25, 0.1985], ["Sc", "4c", 0.2605, 0.25, 0.951], ["O", "4c", 0.0259, 0.25, 0.3948], ["O", "4c", 0.1354, 0.25, 0.7797], ["O", "4c", 0.3648, 0.25, 0.5647]], "relaxed_in": "r²SCAN", "starting_structure": "a calculated one from the Materials Cloud three-dimensional crystals database, as copied in the data set Massive Atomic Diversity"}, "ground_state": {"method": "r²SCAN", "program": "dft", "energy_above_hull_meV_per_atom": 151, "band_gap_eV": 2.89, "magnetic_order": "none"}, "notes_on_the_results": {"notes": ["The gap with spin–orbit coupling is HSE06's, less the 0.01 eV that the coupling takes from the gap in r²SCAN on this structure.", "The remaining notes are on the crystal's structure and ground state.", "The crystal lies 151 meV per atom above another structure of this formula, a measured one (COD 4501808) in space group Ia-3."]}, "run_times": {"this_property": ["HSE06 single point with band energies (20 atoms, 40 k-points, bands at 1 k-point): 75 s on 16 vCPUs (Intel Xeon).", "r²SCAN+SOC single point with band energies (20 atoms, 40 k-points, with a search for the band edges): 5.3 min on 16 vCPUs (AMD EPYC).", "Together these used 1.7 vCPU-hours.", "Of these, the runs added for a study of the band edges with spin–orbit coupling used 85 vCPU-minutes."]}}